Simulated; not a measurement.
{"material": "amorphous SiO₂/largely crystalline HfO₂ with an oxide layer of 75% Ba and 25% Rb", "family": "dipole layers between amorphous silica and largely crystalline hafnia", "design": {"dopant": "Ba", "codopant": "Rb", "share": 25}, "added_cations_1e14_per_cm2": {"Ba": 5.44, "Rb": 1.81}, "method": "Learned potentials made this structure. NEP89 quenched the two films, and PET-MAD relaxed them, and then, with every mass set to 25 u, melted the middle of the stack at 5000 K, held it at 3200 K for 4.5 ps, cooled it to 1400 K in 9 ps and then to 100 K, and relaxed it. r²SCAN at 500 eV (PAW, Γ point, dipole correction) then relaxed it for up to 12 steps, towards 0.12 eV/Å. Atoms tagged 0 stayed where the potentials put them, and those tagged 2 moved as one body. The undoped stacks' and crystalline oxides' values were calculated beforehand in the DFT code, with the same PAW files. A threshold shift is the vacuum step of a blank, which is the same stack with a layer of HfO₂, less this stack's.", "check_against_measurements": "This method missed its check: for six elements, differences between mean shifts were 0.32 V off, where 0.25 was allowed and predicting no change gives 0.44. That supports a large change's direction, and not its size. The other quantities are unchecked. No measured shift was compared for Ba. No measured shift was compared for Rb.", "limits": "There is no silicon channel, gate metal or fixed charge, and the layer was put at the interface by hand. The potentials have no explicit long-range electrostatics. PET-MAD's energies favour large dipoles more than r²SCAN's do, so it probably exaggerates differences between layers. The slab's free faces can set its gap. The melt's height is fixed by an assumed volume for each oxide, which the added thickness mostly repeats.", "note": "This is one small glass. Its step scatters from glass to glass by 0.6 to 1.2 V, depending on the layer, so only the mean of many is a prediction. A state's shares are as the DFT code divides it among the atoms, and another division would give other shares.", "zero_of_the_shifts": "The blank only adds HfO₂ to HfO₂, which should shift nothing, yet its vacuum step lies 0.26 ± 0.05 V from that of the stack with no layer, for an unknown cause. So the zero of these shifts is unsure by about that much, and those from the blank were mostly more negative than the measured ones.", "threshold_shift_of_all_cells_V": {"mean": -1.419, "standard_error": 0.091, "cells": 123, "mean_from_the_stack_with_no_layer": -1.155}, "r2SCAN": {"vacuum_step_hafnia_less_silica_eV": -0.165, "slab_gap_eV": 4.328, "highest_filled_state_shares": {"O": 0.93, "Si": 0.02, "Hf": 0.01, "Rb": 0.01, "Ba": 0.03}, "lowest_empty_state_shares": {"O": 0.65, "Si": 0.21, "Hf": 0.05, "Rb": 0.03, "Ba": 0.07}, "threshold_shift_V": -1.675, "largest_force_left_eV_per_angstrom": 0.387, "dopants": {"Ba": {"effective_coordination_number": 5.84, "oxygen_bond_angstrom": 2.707, "share_of_its_oxygens_on_Si": 0.65, "share_of_its_oxygens_on_Hf": 0.39}, "Rb": {"effective_coordination_number": 6.58, "oxygen_bond_angstrom": 2.851, "share_of_its_oxygens_on_Si": 0.47, "share_of_its_oxygens_on_Hf": 0.53}}, "Si_O_Si_bridges": 43, "oxygens_on_one_Si": 10, "O_O_bonds": 0}, "structure_from_the_learned_potentials": {"cell_angstrom": [10.5, 10.5, 30.0], "elements": "O Si O Si O O Si Si O Si O Si O O O O Si O O O O Si Si O O O Si O O O O O Si O O O O Si O O O O Si O O Si Si Si O O O Si O O Si O O O O O O Si Si O O O O O Si Si Si Si O Hf O O Hf O O O Hf Hf O O O Hf O Hf O Hf O O Hf O O O O Hf O O O O O Hf Hf O O Hf Hf O O Hf Hf O Hf O O Hf O O O O O O O O Hf O Hf O Hf O O O O O O Hf O O O Hf Hf Hf O Rb Ba Ba O O O Ba Ba Ba O O O Ba Rb", "tags": "001110000111110001010111100110010101011101101011111100110110000000000011112222222112121111212222121111112121222222222121111222211122121211112111111111111111111", "positions_angstrom": [[10.264, 2.8, 5.599], [2.263, 7.018, 7.144], [4.398, 8.669, 13.502], [7.696, 0.398, 12.298], [3.605, 7.85, 11.093], [3.798, 2.827, 8.388], [10.419, 5.594, 7.639], [8.931, 3.667, 6.108], [3.517, 6.931, 6.14], [4.088, 9.098, 12.008], [5.122, 1.61, 10.21], [3.831, 2.55, 9.991], [4.191, 5.601, 13.013], [2.473, 1.805, 10.507], [2.628, 7.058, 8.724], [5.298, 7.05, 7.964], [6.586, 6.3, 8.556], [6.493, 0.466, 13.339], [7.691, 7.498, 8.622], [8.924, 6.478, 10.702], [1.378, 5.684, 6.96], [0.135, 8.097, 15.918], [1.86, 0.858, 11.669], [9.152, 2.54, 10.098], [0.525, 0.136, 11.092], [4.754, 1.205, 6.447], [3.985, 2.627, 6.784], [7.368, 0.381, 10.671], [7.783, 4.236, 11.641], [5.816, 10.239, 8.418], [1.142, 0.468, 6.229], [2.916, 10.241, 12.096], [9.658, 3.0, 8.669], [8.522, 1.851, 12.521], [2.437, 2.69, 6.236], [0.291, 3.216, 14.794], [10.167, 6.987, 8.415], [3.218, 4.864, 12.024], [3.971, 3.845, 10.956], [1.324, 1.637, 12.987], [7.506, 3.908, 5.322], [1.109, 8.11, 10.614], [5.896, 0.193, 10.014], [3.308, 9.922, 7.539], [4.784, 1.66, 16.215], [5.055, 7.336, 6.377], [0.41, 9.467, 10.012], [9.043, 7.49, 9.441], [6.453, 5.858, 10.126], [8.681, 9.748, 12.862], [9.372, 9.0, 9.896], [0.892, 3.197, 13.32], [1.452, 8.335, 6.635], [1.031, 9.946, 8.636], [2.416, 7.159, 10.318], [10.294, 3.734, 12.219], [5.306, 8.948, 6.153], [2.186, 5.743, 11.059], [5.245, 9.621, 11.01], [5.923, 6.235, 5.511], [10.247, 4.506, 8.821], [1.723, 9.815, 7.214], [6.281, 4.722, 6.083], [6.855, 5.044, 7.572], [4.933, 3.802, 6.155], [8.547, 2.899, 7.491], [9.44, 5.187, 6.418], [0.447, 2.175, 8.084], [0.943, 2.064, 6.514], [4.836, 10.209, 7.112], [8.936, 3.107, 11.601], [7.52, 5.841, 11.394], [9.396, 5.225, 18.94], [0.437, 9.21, 19.3], [0.614, 6.32, 24.615], [0.609, 8.762, 24.677], [9.363, 2.374, 24.254], [2.36, 6.369, 22.656], [4.109, 6.319, 24.613], [2.361, 1.122, 22.672], [2.36, 7.615, 24.245], [0.612, 3.705, 19.377], [7.585, 2.639, 20.972], [9.36, 9.094, 22.863], [2.358, 10.093, 19.081], [5.862, 2.374, 24.254], [7.72, 2.691, 16.124], [4.305, 9.2, 19.068], [0.564, 5.097, 21.038], [2.382, 6.181, 20.489], [5.857, 6.373, 22.656], [1.839, 2.276, 18.698], [0.613, 4.957, 23.138], [2.36, 3.84, 22.857], [7.611, 8.762, 24.678], [0.611, 3.519, 24.673], [7.622, 0.027, 20.859], [9.36, 7.618, 24.247], [7.661, 5.496, 20.992], [6.206, 8.196, 19.56], [0.91, 6.739, 15.392], [6.353, 2.614, 18.773], [3.828, 7.449, 19.929], [7.68, 3.986, 19.469], [4.111, 10.209, 23.154], [0.542, 10.431, 21.018], [9.363, 6.37, 22.66], [7.626, 9.569, 18.98], [7.612, 10.21, 23.157], [5.862, 3.845, 22.859], [7.612, 1.077, 24.631], [2.361, 2.372, 24.255], [0.611, 10.209, 23.155], [9.364, 3.84, 22.855], [7.614, 4.956, 23.136], [0.614, 1.075, 24.631], [4.109, 8.76, 24.675], [9.352, 1.373, 20.594], [4.112, 1.074, 24.63], [4.168, 10.403, 20.989], [6.203, 5.308, 18.919], [7.399, 6.625, 12.761], [9.465, 0.104, 18.965], [5.862, 9.098, 22.867], [7.614, 3.519, 24.669], [5.861, 1.126, 22.672], [5.86, 7.616, 24.245], [4.127, 5.205, 21.035], [9.532, 6.482, 20.519], [9.068, 7.713, 15.622], [4.11, 4.956, 23.138], [2.36, 9.095, 22.864], [0.644, 2.45, 20.934], [9.362, 1.121, 22.674], [1.934, 5.172, 18.864], [7.609, 6.322, 24.609], [4.115, 8.868, 17.168], [2.383, 1.246, 20.453], [4.032, 2.399, 20.452], [5.764, 0.197, 18.908], [4.11, 3.517, 24.671], [6.483, 1.509, 17.074], [5.692, 6.416, 20.427], [5.757, 1.472, 20.555], [8.987, 8.132, 19.557], [4.044, 3.854, 17.968], [2.659, 0.318, 16.36], [6.75, 8.715, 14.566], [0.847, 7.579, 20.421], [2.226, 4.043, 13.043], [0.519, 8.476, 17.465], [10.011, 7.675, 12.923], [3.373, 6.944, 15.044], [9.372, 4.988, 16.074], [9.321, 2.754, 19.02], [0.634, 9.375, 15.03], [7.486, 10.21, 17.024], [9.393, 0.905, 15.035], [5.684, 3.049, 13.695]]}, "structure_after_r2SCAN": {"cell_angstrom": [10.5, 10.5, 30.0], "elements": "O Si O Si O O Si Si O Si O Si O O O O Si O O O O Si Si O O O Si O O O O O Si O O O O Si O O O O Si O O Si Si Si O O O Si O O Si O O O O O O Si Si O O O O O Si Si Si Si O Hf O O Hf O O O Hf Hf O O O Hf O Hf O Hf O O Hf O O O O Hf O O O O O Hf Hf O O Hf Hf O O Hf Hf O Hf O O Hf O O O O O O O O Hf O Hf O Hf O O O O O O Hf O O O Hf Hf Hf O Rb Ba Ba O O O Ba Ba Ba O O O Ba Rb", "tags": "001110000111110001010111100110010101011101101011111100110110000000000011112222222112121111212222121111112121222222222121111222211122121211112111111111111111111", "positions_angstrom": [[10.264, 2.8, 5.599], [2.263, 7.018, 7.144], [4.251, 8.618, 13.455], [7.662, 0.386, 12.35], [3.591, 7.841, 11.025], [3.798, 2.827, 8.388], [10.419, 5.594, 7.639], [8.931, 3.667, 6.108], [3.517, 6.931, 6.14], [4.074, 9.063, 11.954], [5.047, 1.54, 10.238], [3.808, 2.529, 9.975], [4.265, 5.593, 12.899], [2.414, 1.835, 10.463], [2.628, 7.058, 8.724], [5.298, 7.05, 7.964], [6.586, 6.3, 8.556], [6.42, 0.439, 13.336], [7.691, 7.498, 8.622], [8.919, 6.422, 10.64], [1.378, 5.684, 6.96], [0.189, 7.78, 15.554], [1.855, 0.864, 11.624], [9.25, 2.453, 10.098], [0.523, 0.106, 11.099], [4.754, 1.205, 6.447], [3.985, 2.627, 6.784], [7.347, 0.412, 10.696], [7.827, 4.128, 11.499], [5.816, 10.239, 8.418], [1.142, 0.468, 6.229], [2.957, 10.276, 12.018], [9.658, 3.0, 8.669], [8.525, 1.818, 12.551], [2.437, 2.69, 6.236], [0.438, 3.233, 14.817], [10.167, 6.987, 8.415], [3.246, 4.862, 11.959], [3.987, 3.844, 10.885], [1.379, 1.616, 12.978], [7.506, 3.908, 5.322], [1.1, 8.096, 10.555], [5.896, 0.167, 10.03], [3.308, 9.922, 7.539], [4.812, 1.444, 15.515], [5.055, 7.336, 6.377], [0.397, 9.462, 9.994], [9.039, 7.481, 9.426], [6.455, 5.832, 10.118], [8.627, 9.712, 12.837], [9.362, 8.987, 9.898], [0.966, 3.19, 13.332], [1.452, 8.335, 6.635], [1.031, 9.946, 8.636], [2.397, 7.132, 10.301], [10.309, 3.68, 12.26], [5.306, 8.948, 6.153], [2.17, 5.714, 11.022], [5.284, 9.538, 10.994], [5.923, 6.235, 5.511], [10.247, 4.506, 8.821], [1.723, 9.815, 7.214], [6.281, 4.722, 6.083], [6.855, 5.044, 7.572], [4.933, 3.802, 6.155], [8.547, 2.899, 7.491], [9.44, 5.187, 6.418], [0.447, 2.175, 8.084], [0.943, 2.064, 6.514], [4.836, 10.209, 7.112], [8.99, 3.012, 11.594], [7.561, 5.73, 11.342], [9.698, 4.768, 17.953], [0.812, 8.726, 18.515], [0.951, 5.852, 23.643], [0.946, 8.294, 23.705], [9.7, 1.906, 23.282], [2.697, 5.901, 21.684], [4.446, 5.851, 23.642], [2.698, 0.654, 21.7], [2.697, 7.147, 23.274], [0.903, 3.287, 18.301], [7.974, 2.169, 19.954], [9.697, 8.626, 21.891], [2.692, 9.668, 18.192], [6.2, 1.906, 23.282], [7.742, 2.678, 15.774], [4.629, 8.792, 18.22], [0.901, 4.605, 20.038], [2.707, 5.726, 19.527], [6.194, 5.905, 21.684], [2.165, 1.866, 17.712], [0.95, 4.488, 22.166], [2.698, 3.372, 21.885], [7.948, 8.294, 23.706], [0.948, 3.05, 23.701], [7.989, -0.452, 19.864], [9.698, 7.15, 23.275], [7.976, 4.977, 19.989], [6.548, 7.769, 18.638], [0.654, 6.502, 14.636], [6.429, 2.24, 18.006], [4.153, 6.946, 18.852], [7.975, 3.487, 18.394], [4.448, 9.74, 22.182], [0.881, 10.015, 20.093], [9.7, 5.902, 21.688], [7.998, 9.091, 18.018], [7.949, 9.742, 22.185], [6.199, 3.376, 21.887], [7.949, 0.608, 23.659], [2.698, 1.904, 23.283], [0.948, 9.74, 22.183], [9.702, 3.372, 21.883], [7.951, 4.488, 22.164], [0.951, 0.607, 23.659], [4.446, 8.292, 23.703], [9.673, 0.933, 19.608], [4.449, 0.606, 23.658], [4.516, 9.942, 20.055], [6.59, 4.953, 17.848], [7.498, 6.385, 12.781], [9.872, -0.393, 17.955], [6.199, 8.63, 21.895], [7.952, 3.051, 23.697], [6.198, 0.658, 21.7], [6.197, 7.148, 23.274], [4.47, 4.762, 20.043], [9.855, 5.98, 19.566], [9.091, 7.59, 15.853], [4.448, 4.488, 22.166], [2.697, 8.627, 21.892], [0.929, 2.029, 19.898], [9.699, 0.653, 21.702], [2.206, 4.819, 17.846], [7.946, 5.854, 23.637], [4.531, 8.461, 16.31], [2.664, 0.853, 19.484], [4.307, 1.956, 19.612], [6.078, -0.22, 18.0], [4.447, 3.049, 23.699], [6.526, 1.192, 16.285], [6.047, 5.95, 19.425], [6.043, 1.031, 19.649], [9.366, 7.7, 18.731], [4.317, 3.55, 17.087], [2.988, -0.175, 15.285], [6.671, 8.428, 14.347], [1.179, 7.11, 19.632], [2.302, 4.004, 12.987], [1.223, 7.799, 16.802], [10.03, 7.762, 12.693], [3.173, 6.515, 15.101], [9.01, 4.955, 15.279], [9.634, 2.243, 17.962], [0.561, 9.124, 14.7], [7.737, 10.044, 16.182], [9.766, 0.835, 15.229], [5.687, 3.046, 13.302]]}, "run_times": ["melt and quench of 2 cells with the learned potential PET-MAD, 64 runs (159 atoms): 1,761 to 6,635 s each on 4 vCPUs (AMD EPYC, Intel Xeon).", "r²SCAN relaxation, 123 runs (159 atoms): 126 to 4,817 s each on 16 vCPUs (AMD EPYC, Intel Xeon).", "HSE06 single point, 4 runs (159 atoms): 655 to 1,001 s each on 16 vCPUs (Intel Xeon)."]}